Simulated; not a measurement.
{"formula": "ThBiSb", "space_group": "P4/nmm", "property": "electric field gradients and quadrupole couplings", "method": {"name": "r²SCAN+rVV10", "program": "dft", "known_error": "In our tests on 74 crystals, 83 quadrupole couplings of various elements lay typically 10% from the measured ones, and within 25% four times in five, though small ones can be far off."}, "notes": ["The gradients are for atoms at rest. Vzz is the tensor's principal value of largest size. A coupling is the size of eQVzz/h, for the isotope's tabulated quadrupole moment Q (Stone, IAEA, INDC(NDS)-0833, 2021, and for Bi arXiv:2503.19488). The gradients are calculated with harder PAW data than usual, which can change the gradients at elements other than Bi by about a tenth.", "Spin–orbit coupling is left out, which can move the gradients at and beside Th, Bi and Sb. In our tests it moved some heavy elements' by next to nothing, and Bi's in Bi₂Se₃ by over half."], "caution": "Some of these results are doubtful; see the notes after them.", "values": {"sites": {"Th": {"Vzz_1e21_V_per_m2": 7.35, "asymmetry": 0.0, "isotope": "229Th", "quadrupole_coupling_size_MHz": 553, "highest_NQR_line_MHz": 166}, "Bi": {"Vzz_1e21_V_per_m2": -68.3, "asymmetry": 0.0, "Vzz_axis": "along c", "isotope": "209Bi", "quadrupole_coupling_size_MHz": 697, "highest_NQR_line_MHz": 116}, "Sb": {"Vzz_1e21_V_per_m2": 8.83, "asymmetry": 0.0, "isotope": "121Sb", "quadrupole_coupling_size_MHz": 116, "highest_NQR_line_MHz": 34.8}}}, "structure": {"origin_choice": 2, "cell": {"a": 4.475, "c": 9.198}, "sites": [["Th", "2c", 0.25, 0.25, 0.288], ["Bi", "2a", 0.75, 0.25, 0], ["Sb", "2c", 0.25, 0.25, 0.639]], "relaxed_in": "r²SCAN+rVV10", "starting_structure": "a calculated one from the Alexandria database"}, "ground_state": {"method": "r²SCAN+rVV10", "program": "dft", "energy_above_hull_meV_per_atom": 0, "magnetic_order": "none"}, "notes_on_the_results": {"notes": ["By Löwdin's projections, Bi's p orbital along the axis of Vzz holds 1.27 electrons, and the two across it 0.99 each on average. These counts move charge from anions to cations, so they compare only between sites with like neighbours, and to about 0.03 electron. In our tests such counts followed large changes of a gradient, but not always those of about 10%.", "At Th and Sb, a coarser mesh of k-points may change the gradient by up to a quarter, or by 0.04 × 10²¹ V/m² where it is small."]}, "run_times": {"this_property": ["r²SCAN+rVV10 single point with electric field gradients (6 atoms, 2,028 k-points, 800 eV cutoff): 35 s on 16 vCPUs (Intel Xeon).", "r²SCAN+rVV10 single point with electric field gradients (6 atoms, 980 k-points, 800 eV cutoff): 2.5 min on 4 vCPUs (Intel Xeon).", "r²SCAN+rVV10 single point (6 atoms, 486 k-points): 41 s on 4 vCPUs (Intel Xeon).", "Together these used 22 vCPU-minutes."]}}